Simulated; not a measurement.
{"formula": "AgMgInF6", "space_group": "P4_2nm", "property": "point defect", "of": {"defect": "Li on Mg's site"}, "method": {"name": "r²SCAN supercell at one k-point, searched from several starting structures in PBEsol, corrected for its size, and set against HSE06's band edges", "program": "VASP 6.6.1, with our DFT code for the band edges and the permittivity, and pydefect 0.10.1 for the correction", "known_error": "Twenty-four acceptors' levels were 0.26 eV from measured ones on average, and mostly too deep; formation energies were 0.5 eV off for Schottky and Frenkel pairs, nearly all in halides, and a like calculation of neutral oxygen vacancies was 0.8 eV off."}, "notes": ["Charges from +1 to −1 were calculated, in a supercell of 72 atoms whose images lie 10.1 Å apart. There, at one mean-value k-point, away from Γ, VASP relaxed nine defect structures with PBEsol, and then, with r²SCAN, the best at each charge that the defect held. A relaxation stops, often at its first step in the second functional, once it is predicted to gain under 4 meV more in the first or 8 meV in the second, and that gain is counted. One that runs out of steps may have up to 50 meV left. The size correction (after Kumagai and Oba) uses a static permittivity of 5.4 to 6.4 by axis.", "Only the nearest neighbours are listed, so longer bonds may be left out.", "The remaining notes are on the crystal's structure and ground state.", "r²SCAN puts Cu's and Ag's filled d levels too high, so such a compound's gap is typically 1 to 2 eV too narrow, and can close."], "caution": "Some of these results are doubtful; see the notes after them.", "values": {"stable_charges": null, "transition_levels": null, "formation_energy_with_fermi_level_at_valence_band_top_eV": null, "formation_energy_with_fermi_level_in_mid_gap_eV": null}, "structure": {"cell": {"a": 5.036, "c": 9.84}, "sites": [["Ag", "2a", 0, 0, 0], ["Mg", "2a", 0, 0, 0.3309], ["In", "2a", 0, 0, 0.6697], ["F", "4c", 0.1721, 0.1721, 0.4954], ["F", "4c", 0.2102, 0.2102, 0.1954], ["F", "4c", 0.2222, 0.2222, 0.8083]], "relaxed_in": "r²SCAN", "starting_structure": "a calculated one from the Alexandria database"}, "ground_state": {"method": "r²SCAN", "program": "our DFT code", "energy_above_hull_meV_per_atom": 39, "magnetic_order": "none"}, "notes_on_the_results": {"notes": ["The band edges are HSE06's, by our DFT code, 3.6 eV apart. Aligned by the mean electrostatic potential, HSE06's valence-band top lies 1.09 eV below r²SCAN's, and its conduction-band bottom 0.49 eV above r²SCAN's, whose gap is 2.03 eV with the supercell's settings. Unless it is said below, a deep level stays put while those edges move, so its depth changes by that edge's shift.", "The defect's levels aren't settled, since at a charge of +1 a run didn't finish or didn't settle.", "The study goes on without counting those runs of the defect, so none of the numbers below is settled. As the Fermi level rises through the gap, the defect's charge goes from 0 to −1. (0/−1) lies 2.11 eV above the valence-band top and 1.50 eV below the conduction-band bottom: its hole traps itself on a single Ag (one with 6 F neighbours). That comes from the closed shell's own orbital, counted from the band edge, which avoids the self-interaction that spreads such a carrier. This level moves with that edge, so HSE06's shift is no part of its depth. A missing state could only deepen the acceptor level.", "At a charge of −1, it has 6 F at 1.99 to 2.15 Å, where Mg had 6 F at 1.99 to 2.03 Å. At a charge of 0 the defect has the trapped hole. 82% of its orbital is on one Ag. The Ag's 6 bonds to F, of 2.35 to 2.53 Å, shorten by between 0.04 and 0.34 Å.", "Formation energy, not settled: −0.64 eV with the Fermi level in mid-gap (−0.64 eV at the valence-band top and −2.14 eV at the conduction-band bottom), under the conditions of growth that favour the defect most, with chemical potentials, counted from the elements at 0 K, of −4.98 eV for Li and −8.39 eV for Mg, in equilibrium with solid InF₃ from the Materials Project, solid MgF₂ from the Materials Project, solid Ag₂InF₅ from Alexandria, solid AgF₂ from the Materials Project and solid LiMgInF₆ from our own calculations. Where the energy is below zero, the defect would form until it had moved the Fermi level. These energies put the crystal 39 meV per atom above its competing phases of other formulas, so it is taken as level with them, which narrows the chemical potentials' range or fixes them.", "At a charge of 0 the defect can capture an electron from the conduction-band bottom, which frees 1.50 eV. Its luminescence isn't settled, since its levels aren't, so these numbers are only for information. The atoms then move, by 2.9 amu^½ Å in mass-weighted distance, and give 1.25 eV to phonons, so the emission peaks at 0.26 eV. Of that relaxation, 0.42 eV is the correction for the cell's size, mostly for the ions' polarisation beyond it. The motion and its forces are only those within the cell. By the forces that set off that motion, the phonons' mean energy is 50 meV, and so the Huang–Rhys factor is 25. That makes the band 0.59 eV wide at half its height in the cold, and 0.68 eV at 300 K. The two states' parabolas cross 0.01 eV up, which is the classical barrier to capture without light. Any error in HSE06's gap passes into these energies.", "At a charge of +1 at least one starting structure didn't settle, or rearranged the whole cell, and is left out."]}, "run_times": {"this_property": ["Our DFT code, r²SCAN single point (18 atoms, 75 k-points): 11 s on 4 vCPUs (AMD EPYC).", "Our DFT code, HSE06 single point with band energies (18 atoms, 75 k-points, bands at 1 k-point): 77 s on 16 vCPUs (AMD EPYC).", "Our DFT code, r²SCAN single point with band energies (18 atoms, 64 k-points, bands at 4 k-points): 13 s on 4 vCPUs (AMD EPYC).", "Our DFT code, r²SCAN DFPT Γ-point phonons, permittivity and Born charges with their ground state (18 atoms, 64 k-points, further k-points of its own for the field's response): 54 s on 16 vCPUs (AMD EPYC).", "pydefect, finite-size charge corrections, 16 runs: 2 to 3 s each on 4 vCPUs (AMD EPYC), summing to 37 s.", "Its runs, timed or not, include those on the perfect crystal, and any on an element, but not those behind its hull of competing phases."]}}